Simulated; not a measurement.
{"formula": "La2AgSn2", "space_group": "C2/m", "property": "surface energy and work function", "of": {"face": "(0 0 1)", "termination": "La, with Sn at 0.18 Å beneath it as cut"}, "method": {"name": "r²SCAN on a slab", "program": "dft", "known_error": "In our r²SCAN tests on four faces of Fe and Ni, work functions were 0.25 to 1.0 eV too low, and Fe's mean surface energy matched measurement; other magnets' are untested."}, "notes": ["The slab was started in the crystal's magnetic order, and no other was tried at the face.", "The surface stress is rough: in our test on one face of a metal, it went from 0.8 to 1.9 N/m with the mesh and the thickness.", "The slab is bare and stoichiometric. A learned potential (PET-OMat) chose its cut and starting positions, from which r²SCAN relaxed it. A reconstruction may have been missed, and no other thickness was tried.", "The values leave out spin–orbit coupling.", "The remaining notes are on the crystal's structure and ground state.", "r²SCAN can give a metal moments that are too large, or that the real one lacks, and can choose the wrong order."], "caution": "The crystal's structure or ground state is in some doubt; see the notes after the results.", "structure": {"cell": {"a": 11.737, "b": 4.807, "c": 11.521, "beta": 117.92}, "sites": [["La", "4i", 0.0138, 0, 0.3322], ["La", "4i", 0.1859, 0, 0.1014], ["Ag", "4i", 0.2774, 0, 0.6497], ["Sn", "4i", 0.3583, 0, 0.4319], ["Sn", "4i", 0.4808, 0, 0.1189]], "relaxed_in": "r²SCAN", "starting_structure": "a calculated one from the Alexandria database", "slab": {"atoms": 20, "thickness_A": 20.4, "surface_cell": {"a": 4.81, "b": 6.34, "gamma": 67.7}}}, "values": {"surface_energy_J_per_m2": 0.84, "work_function_eV": 3.09, "tensile_surface_stress_averaged_over_directions_N_per_m": 1.5, "outer_atoms_move_out_from_slab_middle_A": {"La": -0.07}}, "ground_state": {"method": "r²SCAN", "program": "dft", "energy_above_hull_meV_per_atom": 34, "magnetic_order": "antiferromagnetic", "kind_of_order_is_decided_in_this_method": false}, "notes_on_the_results": {"notes": ["The cut breaks 14.2 La–Sn (3.38 Å), 10.6 La–La (3.87 to 4.10 Å) and 3.5 Sn–Sn (2.98 Å) bonds per nm², for the two new faces together.", "Another cut of this face gives 0.83 J/m².", "The remaining notes are on the crystal's structure and ground state.", "The magnetic order is undecided, since the lowest states are too close to rank with confidence."]}, "run_times": {"this_property": ["The learned potential PET-OMat, first guess at the structure, which DFT may not use (20 atoms): 8 s on 4 vCPUs (Intel Xeon).", "The learned potential PET-OMat, screening and relaxations of candidate slabs, 5 runs: from 9 s (at most 96 atoms) to 3.2 min (at most 96 atoms, 12 faces) on 16 vCPUs (AMD EPYC), summing to 5.7 min.", "r²SCAN relaxation in a fixed cell, 3 runs (spin-polarised, cell with vacuum): from 95 s (20 atoms, 64 k-points, 6 steps) to 2.8 min (20 atoms, 64 k-points, 5 steps) on 16 vCPUs, summing to 6.4 min.", "r²SCAN relaxation in a fixed cell (100 atoms, 8 k-points, spin-polarised, cell with vacuum, 6 steps): 7.1 min on 32 vCPUs (Intel Xeon).", "r²SCAN single point, 7 runs (spin-polarised): from 71 s (20 atoms, 432 k-points) to 7.0 min (100 atoms, 15 k-points, cell with vacuum) on 16 vCPUs, summing to 23 min.", "Together these used 13 vCPU-hours.", "These runs were for 4 cuts of its faces together."]}}